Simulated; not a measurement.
{"step": "HCl* → Cl* + H*", "covered_by": "Cl*, 11 in the cell, or 9.5 a nm²", "face": "NiSi₂(111)", "about": "Part of a network of reactions for the thermal atomic layer deposition of NiSi2 on itself. The slab was cut from the crystal at rev-vdW-DF2's lattice (a = 5.437 Å), and is 10.9 Å thick, with its lowest 50% of atoms held and Si outermost. In rev-vdW-DF2 it had the lowest surface energy of 18 endings of 9 low-index faces that aren't polar, each in its smallest cell, at chemical potentials midway between those of the film's equilibria with its two neighbouring solids. In rev-vdW-DF2's tests of this slab with Cl, CO and an adatom, a finer k-mesh than the energies' moved an energy of adsorption by up to 0.02 eV (2.5%), a wider cell (where the site was the same) by 0.009 eV (1.1%), and more held layers by 0.01 eV (1.2%), where the percentages are of those energies' mean size.", "method": "Plane-wave PAW DFT in our DFT code. rev-vdW-DF2 made the structures and vibrations, from starts that learned potentials proposed, and r²SCAN+rVV10, optB88-vdW and RPBE are single points on those structures. optB88-vdW is close kin to rev-vdW-DF2, so their agreement shows little. RPBE has no dispersion, so it binds large fragments too weakly, to the slab and to each other. A star marks what is adsorbed. Energies are electronic, with no zero-point energy unless they say so. PET-MAD ran with D3 dispersion. The slab is Ni36Si72, with its lowest 54 atoms held, in a cell of 1.15 nm² by 30 Å, with a dipole correction. Its k-mesh is 2×2 shifted for structures and 3×3 shifted for energies, which are extrapolated from a Gaussian smearing of 0.2 eV. Each energy had a search for lower electronic states. rev-vdW-DF2's also tested for a magnet, and the other methods have spin only where it found one. In a bond or a structure the slab's atoms are marked (s) and the layer's (l), and z is from the slab's highest atom under the layer alone. Atoms count as bonded within 1.22 times the sum of their covalent radii plus 0.1 Å, and hollows of different stacking aren't told apart. Wavenumbers are with the slab held still, so by the reduced mass the stretch of a bond to one of its atoms is too low, by up to about half where that atom is much the lighter. The layer is held still too, so the stretch of a heavy atom's bond to one of its light atoms can be several times too low. The layer's copies are spectators, and whatever the equation names is added to them. Every structure has that same count, which stay whole on the slab but are arranged anew, and its energy is taken against the layer alone, as its own search arranged it, which needn't be the lowest way. What is added can squeeze the spectators into the rest of a small cell, which can cost more than on a wide face at this coverage. Only a metal atom that is added, bare or in a complex, may bond to spectators, and not if one of its ligands is their like. Any other bond to one counts as another species, and so as another step. Whether such a layer would form, or last at a process's temperature, isn't tested here. Each reactant and product is at its lowest found, in a cell of its own with the whole layer.", "the_layer_alone_in_rev-vdW-DF2": {"copies_by_their_bonds": {"Cl to 1 Si": 9, "Cl to 1 Ni and 1 Si": 2}, "it_rebuilds_the_face": "It moves atoms of the slab by up to about 1.1 Å."}, "search": "The learned potential PET-MAD began 18 scans and 40 guesses with the bonds half made, tried tops in 96 further arrangements of the spectators, and refined the lowest. DFT tried 3 of its lowest paths, and a lower one may exist. Moves between sites, of the spectators too, are taken to be faster than the step.", "known_errors": ["Against 15 barriers of small molecules on Ru, Rh, Ir and NiAl, derived from measurements (three are those of functionals that match molecular beams, one of them RPBE), the mean absolute error was 0.41 eV (46% of the mean size) in rev-vdW-DF2, 0.50 (55%) in r²SCAN+rVV10, 0.35 (39%) in optB88-vdW and 0.16 (18%) in RPBE. On average rev-vdW-DF2 put the 7 from the gas 0.56 eV (77%) too low, the 5 splittings on the surface 0.29 eV (31%) too low and the 3 recombinations 0.28 eV (22%) too high. In rev-vdW-DF2, 29 differences between them of over 0.2 eV (0.87 on average) were 58% off, and 86% had the right sign. So rev-vdW-DF2 missed our pass mark (0.2 eV and 25%, with differences under 50% off and 85% right in sign). RPBE met it. Trends between faces are barely tested. No measured case had a halogen, a precursor or a large ligand, or was on Mo or a silicide.", "That check is of clean faces. Among spectators only two values were checked, water's binding among O on Ru and CO's barrier to burning among O on Rh (with 0.44 of a layer, against the measured 0.5), and the mean absolute error was 0.18 eV (20% of the mean size) in rev-vdW-DF2, 0.33 (37%) in r²SCAN+rVV10, 0.18 (21%) in optB88-vdW and 0.27 (30%) in RPBE. These are too few for a pass.", "A lower arrangement may exist. A fragment that is no step's reactant has seldom had such a start.", "Of 161 random states and tops on covered faces, a search twice as long from another seed found one lower by over 0.1 eV for 29 (18%), by 1.12 eV at most, and only a higher one for 25. It found one for 1 of the 2 that had none.", "In 14 random cases with no spin in the narrower cells, VASP's r²SCAN+rVV10 gave the saddles' heights over their two ends within 0.008 eV of this program's on average (1.0% of their mean size), and 0.04 eV at worst."], "outcome": "The top is a saddle that was converged on DFT's forces, with a negative curvature along its mode. DFT relaxations from its two sides gave the structures before and after it. Those could stop at 0.05 eV/Å, so either may be a shelf and no true minimum.", "top_above_the_reactants_eV": {"covered": {"rev-vdW-DF2": 1.25, "r²SCAN+rVV10": 1.39, "optB88-vdW": 1.29, "RPBE": 1.94, "range": "0.69 eV, 47% of their mean size (0.14 eV without RPBE)"}, "clean": {"rev-vdW-DF2": 0.25, "r²SCAN+rVV10": 0.27, "optB88-vdW": 0.25, "RPBE": 0.42}}, "top_above_the_free_molecule_eV": {"covered": {"rev-vdW-DF2": 1.06, "r²SCAN+rVV10": 1.18, "optB88-vdW": 1.06, "RPBE": 1.98, "range": "0.92 eV, 70% of their mean size (0.12 eV without RPBE)", "signs": "agree"}, "clean": {"rev-vdW-DF2": 0.05, "r²SCAN+rVV10": 0.07, "optB88-vdW": 0.03, "RPBE": 0.43}}, "top_above_the_products_eV": {"covered": {"rev-vdW-DF2": 1.37, "r²SCAN+rVV10": 1.55, "optB88-vdW": 1.48, "RPBE": 1.34, "range": "0.21 eV, 15% of their mean size (0.18 eV without RPBE)"}, "clean": {"rev-vdW-DF2": 1.63, "r²SCAN+rVV10": 1.89, "optB88-vdW": 1.69, "RPBE": 1.66}}, "reaction_energy_eV": {"covered": {"rev-vdW-DF2": -0.12, "r²SCAN+rVV10": -0.17, "optB88-vdW": -0.18, "RPBE": 0.6, "range": "0.78 eV, 292% of their mean size (0.06 eV without RPBE)", "signs": "differ, but only by RPBE's"}, "clean": {"rev-vdW-DF2": -1.38, "r²SCAN+rVV10": -1.62, "optB88-vdW": -1.44, "RPBE": -1.24}}, "rise_of_the_top_from_the_clean_face_eV": {"rev-vdW-DF2": 1.01, "r²SCAN+rVV10": 1.11, "optB88-vdW": 1.03, "RPBE": 1.54, "range": "0.53 eV, 45% of their mean size (0.10 eV without RPBE)", "signs": "agree"}, "rates": {"about": "By transition-state theory, at kT/h over the highest in free energy of the top and the two sides, with no tunnelling, diffusion or count of equivalent paths. Where two fragments meet, a constant is per site, and is to be multiplied by both coverages. The adsorbate's atoms vibrate harmonically on a rigid slab, with imaginary modes and those under 50 cm⁻¹ raised to that, which understates the entropy of what is loosely bound. They leave out the layer's own vibrations and the entropy of its arrangements.", "°C": [200, 300, 400], "forward": {"rev-vdW-DF2_zero_point_change_to_the_top_eV": -0.08, "rev-vdW-DF2_prefactor_over_the_top_at_300_°C_per_s": "2.9e+11", "log10_rate_constant_per_s": {"rev-vdW-DF2": [-0.9, 1.2, 2.7], "r²SCAN+rVV10": [-2.4, 0.0, 1.7], "optB88-vdW": [-1.5, 0.8, 2.4], "RPBE": [-8.4, -4.9, -2.5], "range": [7.5, 6.1, 5.2], "range_without_RPBE": [1.5, 1.2, 1.0]}}, "backward": {"rev-vdW-DF2_zero_point_change_to_the_top_eV": -0.12, "rev-vdW-DF2_prefactor_over_the_top_at_300_°C_per_s": "4.2e+13", "log10_rate_constant_per_s": {"rev-vdW-DF2": [0.2, 2.6, 4.4], "r²SCAN+rVV10": [-1.8, 1.0, 3.0], "optB88-vdW": [-0.9, 1.7, 3.6], "RPBE": [0.5, 2.9, 4.6], "range": [2.3, 1.9, 1.6], "range_without_RPBE": [2.0, 1.6, 1.4]}}, "from_the_gas": {"about": "Of an ideal gas that is trapped at every collision, and then either leaves or takes this step, on 15 sites a nm². It assumes a free way to where the path begins, which may be a ready hole in the layer, so the real chance may be orders of magnitude lower.", "collisions_per_site_and_s_at_10_Pa": [13000.0, 12000.0, 11000.0], "log10_chance_per_collision_if_the_way_in_is_free": {"rev-vdW-DF2": [-13.3, -11.3, -9.9], "r²SCAN+rVV10": [-14.6, -12.4, -10.9], "optB88-vdW": [-13.3, -11.3, -9.9], "RPBE": [-23.1, -19.4, -16.8], "range": [9.8, 8.1, 6.9], "range_without_RPBE": [1.3, 1.1, 1.0]}}}, "in_rev-vdW-DF2": {"apart": {"HCl*": "it lies clear of the slab", "Cl*": "Cl to 1 Ni and 1 Si", "H*": "H to 1 Ni and 1 Si"}, "along_the_path": {"before": {"eV_against_the_top_on_the_structures_mesh": -0.51, "parting_Cl1–H2_Å": 1.3, "bonded": "no bond to the slab"}, "top": {"eV_against_the_top_on_the_structures_mesh": 0.0, "parting_Cl1–H2_Å": 1.48, "bonded": "Cl to 1 Si"}, "after": {"eV_against_the_top_on_the_structures_mesh": -1.13, "parting_Cl1–H2_Å": 2.51, "bonded": "Cl to 1 Si; H to 1 Ni and 1 Si"}}, "at_the_top": {"bonds_to_the_slab_Å": {"Cl1–Si(s)": [2.46]}, "own_bonds_Å": {"Cl1–H2": 1.48}, "bader_charge_e": -0.15, "bader_charges_e": {"Cl1": -0.37, "H2": 0.23}, "work_function_eV": {"the_layer_alone": 5.68, "with_it": 5.54}, "wavenumbers_cm-1": "719i 95 119 217 529 1119", "to_the_nearest_spectators_Å": ["Cl1–Cl(l) 3.27", "Cl1–Cl(l) 3.47", "Cl1–Cl(l) 3.52"], "structure_Å": "Cl1 0.00 0.00 1.62; H2 0.98 0.35 0.57; Si(s) -0.43 -0.46 -0.76; Cl(l) 0.54 -3.07 0.64; Cl(l) -0.94 3.19 0.62; Cl(l) 2.08 2.84 1.49"}}, "notes_on_the_results": {"doubts": ["HCl*, with the layer, moves an atom of the slab by about 1.05 Å, so it doesn't simply lie on the face as that was cut.", "Cl*, with the layer, moves an atom of the slab by about 1.11 Å, so it doesn't simply lie on the face as that was cut.", "H*, with the layer, moves an atom of the slab by about 1.37 Å, so it doesn't simply lie on the face as that was cut.", "The top, with the layer, moves an atom of the slab by about 1.1 Å, so it doesn't simply lie on the face as that was cut."]}, "run_times": ["a search for a fragment's layers with the learned potential PET-MAD (126 atoms): 3,204 s on 16 vCPUs (AMD EPYC).", "anneals by molecular dynamics, and relaxations with a learned potential, and not DFT (119 atoms): 71 s on one shared H100.", "relaxations with a learned potential, and not DFT (119 atoms): 1 s on one shared H100.", "rev-vdW-DF2 relaxation of a slab in our DFT code, 5 runs (119 atoms): 75 to 132 s each on 16 vCPUs (AMD EPYC).", "rev-vdW-DF2 single point on a slab in our DFT code, with a search for lower electronic states, 4 runs (119 to 121 atoms): 76 to 462 s each on 16 vCPUs (AMD EPYC, Intel Xeon).", "a search for a fragment's poses with the learned potential PET-MAD (110 atoms): 308 s on 16 vCPUs (AMD EPYC).", "a search for a step's saddles with the learned potential PET-MAD, 2 runs (110 to 121 atoms): 1,335 to 3,831 s each on 16 vCPUs (AMD EPYC).", "a search for a fragment's poses among spectators with the learned potential PET-MAD (121 atoms): 1,014 s on 16 vCPUs (Intel Xeon).", "rev-vdW-DF2 search for a saddle and its ends in our DFT code, with the learned potential PET-MAD choosing the steps (121 atoms): 2,286 s on 16 vCPUs (Intel Xeon).", "r²SCAN+rVV10 single point on a slab in our DFT code, with a search for lower electronic states, 2 runs (119 to 121 atoms): 258 to 696 s each on 16 vCPUs (AMD EPYC, Intel Xeon).", "optB88-vdW single point on a slab in our DFT code, with a search for lower electronic states, 2 runs (119 to 121 atoms): 74 to 110 s each on 16 vCPUs (AMD EPYC, Intel Xeon).", "RPBE single point on a slab in our DFT code, with a search for lower electronic states, 2 runs (119 to 121 atoms): 58 to 187 s each on 16 vCPUs (AMD EPYC, Intel Xeon).", "rev-vdW-DF2 force constants of an adsorbate by finite differences in our DFT code (121 atoms): 223 s on 16 vCPUs (AMD EPYC)."]}